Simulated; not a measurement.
{"formula": "NaBaPdF6", "space_group": "C2", "property": "relaxed structure and formation energy", "method": {"name": "r²SCAN", "program": "dft", "known_error": "On oxides and halides in our tests, it missed measured formation enthalpies by 0.07 eV per atom and volumes by 1% on average. Its competing phases and elements may have used any of our builds. Put on one zero, their energies agreed within 0.13 meV per atom in nine of ten, but about one magnetic run in fifty ended in another state."}, "notes": ["A learned potential took the relaxation's first steps, and DFT finished it. No distortion of lower symmetry was looked for, except any that an order of spins or orbitals brings, so the crystal may be unstable against one.", "The hull is built from a list of measured and predicted phases of these elements, in the same method. Most of those were relaxed by a learned potential and then loosely by DFT, which in a few left the potential's cell as it was.", "In our tests the cohesive energies of 22 transition metals missed by 0.4 eV per atom on average, and a compound carries its elements' errors in proportion.", "A label such as F1 counts that element's sites, in the structure's order.", "The formation energy is relative to bcc Na, bcc Ba, fcc Pd (ferromagnetic in r²SCAN, unlike the real metal; the moments lower that metal by about 10 meV per Pd atom) and F₂ molecules.", "Our list of phases has no other structure of this formula, so none was compared.", "r²SCAN can choose the wrong magnetic order, or give one to a crystal that really has none."], "caution": "Some of these results are doubtful; see the notes after them.", "structure": {"cell": {"a": 5.781, "b": 9.477, "c": 5.571, "beta": 91.39}, "sites": [["Na", "2a", 0, 0, 0], ["Ba", "2b", 0, 0.3255, 0.5], ["Pd", "2a", 0, 0.6578, 0], ["F", "4c", 0.1453, 0.8067, 0.1966], ["F", "4c", 0.1595, 0.5135, 0.1958], ["F", "4c", 0.2049, 0.1458, 0.2369]], "relaxed_in": "r²SCAN", "before_relaxation": {"source": "a calculated one from the Alexandria database", "space_group": "C2", "cell": {"a": 5.875, "b": 9.701, "c": 5.616, "beta": 91.31}, "sites": [["Na", "2a", 0, 0, 0], ["Ba", "2b", 0, 0.3251, 0.5], ["Pd", "2a", 0, 0.6588, 0], ["F", "4c", 0.1424, 0.8071, 0.2004], ["F", "4c", 0.1564, 0.5149, 0.1989], ["F", "4c", 0.2012, 0.1482, 0.2344]]}}, "values": {"formation_energy_eV_per_atom": -2.724, "energy_above_hull_meV_per_atom": 44, "cohesive_energy_eV_per_atom": 4.11, "band_gap_eV": 1.15, "gap_is_direct": false, "least_direct_gap_eV": 1.18, "density_g_per_cm3": 4.14, "volume_Å3_per_atom": 16.95, "magnetic_order": "ferromagnetic", "kind_of_order_is_decided_in_this_method": false, "net_moment_μB_per_formula_unit": 1.0, "dimensions_of_bonding": 3, "is_polar": true, "nearest_neighbours_Å": {"Pd–F": 1.96, "Na–F": 2.23, "Ba–F": 2.56}, "neighbours": {"Na": "6 F (2 at 2.23 and 4 at 2.28 Å) [NaF₆ octahedron, angles 73 to 103°]", "Ba": "6 F (2 at 2.56, 2 at 2.63 and 2 at 2.64 Å) [BaF₆ octahedron, angles 85 to 100°]", "Pd": "6 F (4 at 1.96 and 2 at 2.19 Å)", "F1": "1 Pd at 1.96 Å, 1 Na at 2.28 Å and 1 Ba at 2.63 Å", "F2": "1 Pd at 1.96 Å, 1 Na at 2.28 Å and 1 Ba at 2.64 Å", "F3": "1 Pd at 2.19 Å, 1 Na at 2.23 Å and 1 Ba at 2.56 Å"}, "shortest_distances_of_other_pairs_Å": {"Na–Pd": 3.24}, "lowest_mixture_of_other_formulas": [{"formula": "BaPdF6", "space_group": "R-3m", "share_of_atoms": 0.444, "formation_energy_eV_per_atom": -2.614, "structure_is_by_analogy": true}, {"formula": "Na2PdF4", "space_group": "P2_1/c", "share_of_atoms": 0.389, "formation_energy_eV_per_atom": -2.337, "structure_is_from": "the Materials Project"}, {"formula": "BaF2", "space_group": "Fm-3m", "share_of_atoms": 0.167, "formation_energy_eV_per_atom": -4.183, "structure_is_from": "the Materials Project"}], "energy_above_that_mixture_meV_per_atom": 44}, "notes_on_the_results": {"notes": ["The lowest orders that were compared lie within 1 meV per magnetic atom of each other, so in this method the crystal would order only below about 10 K, if at all, unless other pairs of spins couple more strongly.", "Through its 6 F, Na shares edges with 3 Pd, and corners with 6 Ba. Through its 6 F, Ba shares corners with 6 Na and 6 Pd. Through its 6 F, Pd shares edges with 3 Na, and corners with 6 Ba.", "The magnetic order is undecided, since the lowest states are too close to rank with confidence.", "The gap depends on the order: in r²SCAN and on the same k-points, another state, with opposed spins and no net moment, has a gap that is 0.08 eV wider.", "The band gap is indirect, from a point near k = (0.25, 0, 0.12) to a point near k = (0, 0.56, 0.5). Both edges of the gap belong to the majority spin. The least direct gap within one spin lies at the zone-boundary point k = (0, 1, 0.5). Here k is in the reciprocal axes of the conventional cell.", "Without a U, the gap in r²SCAN of a compound with moments on an open d shell can be several times too narrow."]}, "run_times": {"relaxation_and_ground_state": ["The learned potential PET-MAD, first guess at the structure, which DFT may not use (9 atoms): 10 s on 4 vCPUs (Intel Xeon).", "r²SCAN single point, 10 runs: from 10 s (9 atoms, 45 k-points, light settings) to 31 s (18 atoms, 24 k-points, spin-polarised, light settings) on 4 vCPUs (Intel Xeon), summing to 3.4 min.", "r²SCAN single point, 3 runs (spin-polarised): from 12 s (18 atoms, 32 k-points, light settings) to 25 s (18 atoms, 120 k-points) on 16 vCPUs (Intel Xeon), summing to 58 s.", "r²SCAN relaxation (9 atoms, 60 k-points, spin-polarised, 8 steps): 18 s on 16 vCPUs (Intel Xeon).", "r²SCAN single point with band energies, 3 runs (9 atoms, 240 k-points, spin-polarised): from 8 s (bands at 39 k-points) to 35 s (bands at 121 k-points) on 16 vCPUs, summing to 66 s.", "Together these used 52 vCPU-minutes."]}}